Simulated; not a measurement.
{"formula": "Sc2HfIr2", "space_group": "P-3m1", "property": "Bader charges", "method": {"name": "r²SCAN, with Bader's analysis of the density", "program": "our DFT code", "known_error": "In our tests on over 100 crystals, our DFT code's and VASP's mean charges of an element differed by 0.01 e in the median, and by about 0.3 e at most, in perchlorates, where our DFT code's match a calculation with all the electrons."}, "notes": ["A Bader charge is not an oxidation state: in a salt it's usually smaller, and in an alloy it also counts how the atoms share the space.", "Our own script averages the atoms' charges, and gives any maximum of the density on a bond between two like atoms of a non-metal or metalloid to those atoms.", "Electrons between the atoms, as in an electride, count as an atom's unless the density has a maximum there.", "The values leave out spin–orbit coupling."], "structure": {"cell": {"a": 4.467, "c": 5.702}, "sites": [["Sc", "2d", "1/3", "2/3", 0.3453], ["Hf", "1a", 0, 0, 0], ["Ir", "2d", "1/3", "2/3", 0.8397]], "relaxed_in": "r²SCAN", "starting_structure": "a calculated one from the Alexandria database"}, "values": {"mean_charges_e": {"Sc": 1.55, "Hf": 1.61, "Ir": -2.36}, "mean_basin_volumes_Å3": {"Sc": 11.6, "Hf": 14.4, "Ir": 30.4}}, "ground_state": {"method": "r²SCAN", "program": "our DFT code", "energy_above_hull_meV_per_atom": 33, "magnetic_order": "none"}, "run_times": {"this_property": ["Our DFT code, r²SCAN single point with Bader charges (5 atoms, 972 k-points): 15 s on 4 vCPUs (AMD EPYC)."]}}